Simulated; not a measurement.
{"formula": "CdZnTeSe", "space_group": "P3m1", "property": "Bader charges", "method": {"name": "r²SCAN+rVV10, with Bader's analysis of the density", "program": "our DFT code", "known_error": "In our tests on over 100 crystals, our DFT code's and VASP's mean charges of an element differed by 0.01 e in the median, and by about 0.3 e at most, in perchlorates, where our DFT code's match a calculation with all the electrons."}, "notes": ["A Bader charge is not an oxidation state: in a salt it's usually smaller, and in an alloy it also counts how the atoms share the space.", "Our own script averages the atoms' charges, and gives any maximum of the density on a bond between two like atoms of a non-metal or metalloid to those atoms.", "The values leave out spin–orbit coupling.", "The remaining notes are on the crystal's structure and ground state.", "The ground state's two gaps alone don't show whether spin–orbit coupling has inverted the bands.", "With spin–orbit coupling a gap in r²SCAN+rVV10 is usually too narrow, unless the bands are inverted, so it needn't be nearer the real one than the gap without."], "caution": "The crystal's structure or ground state is in some doubt; see the notes after the results.", "structure": {"cell": {"a": 4.268, "c": 7.159}, "sites": [["Cd", "1a", 0, 0, 0], ["Zn", "1b", "1/3", "2/3", 0.4616], ["Te", "1b", "1/3", "2/3", 0.8285], ["Se", "1a", 0, 0, 0.3667]], "relaxed_in": "r²SCAN+rVV10", "starting_structure": "a calculated one from the Alexandria database"}, "values": {"mean_charges_e": {"Cd": 0.62, "Zn": 0.8, "Te": -0.6, "Se": -0.82}, "mean_basin_volumes_Å3": {"Cd": 22.6, "Zn": 16.5, "Te": 39.1, "Se": 34.7}}, "ground_state": {"method": "r²SCAN+rVV10", "program": "our DFT code", "energy_above_hull_meV_per_atom": 107, "magnetic_order": "none"}, "notes_on_the_results": {"notes": ["The remaining notes are on the crystal's structure and ground state.", "In r²SCAN+rVV10, a gap as narrow as this crystal's is often half the real one, or less."]}, "run_times": {"this_property": ["Our DFT code, r²SCAN+rVV10 single point with Bader charges (4 atoms, 450 k-points): 16 s on 4 vCPUs (AMD EPYC)."]}}